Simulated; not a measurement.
{"formula": "CsCdInTe3", "space_group": "C2/c", "property": "relaxed structure and ground state", "method": {"name": "PBE", "program": "dft", "in_general": "The crystal is relaxed with density functional theory in a plane-wave PAW code, using PBE, a GGA functional, with spin. DFT starts from a learned potential's guess (PET-MAD or PET-OMat) where that lies near the starting structure, and from the starting structure too where the guess goes far. A few collinear magnetic orders are tried wherever a moment survives, and the relaxation keeps the starting symmetry unless such an order lowers it. All this is at 0 K, for perfectly ordered crystals, without zero-point energy, spin–orbit coupling, a Hubbard U or long-range dispersion forces.", "caveats": ["Spin–orbit coupling, which is left out, may narrow this gap. In our tests on 257 tellurides, pooled over methods from PBE and r²SCAN to hybrids and G₀W₀, it took 0.2 eV off the gap in the median, and up to 0.6."]}, "values": {"volume_Å3_per_atom": 42.57, "density_g_per_cm3": 4.83, "formation_energy_eV_per_atom": -0.661, "band_gap_eV": 1.2, "least_direct_gap_eV": 1.2, "magnetic_order": "none"}, "structure": {"cell": {"a": 12.865, "b": 12.865, "c": 24.901, "beta": 97.42}, "sites": [["Cs", "8f", 0.0814, 0.3118, 0.0772], ["Cs", "8f", 0.1675, 0.0629, 0.4226], ["Cd", "4e", 0, 0.4402, 0.25], ["Cd", "4e", 0, 0.9347, 0.25], ["Cd", "8f", 0.2472, 0.3126, 0.7499], ["In", "8f", 0.0322, 0.3126, 0.8782], ["In", "8f", 0.2181, 0.0624, 0.6224], ["Te", "8f", 0.0756, 0.1873, 0.5524], ["Te", "8f", 0.0987, 0.0714, 0.1803], ["Te", "8f", 0.1166, 0.4469, 0.6795], ["Te", "8f", 0.1335, 0.3036, 0.3198], ["Te", "8f", 0.1519, 0.1783, 0.8204], ["Te", "8f", 0.1747, 0.4375, 0.9478]], "relaxed_in": "PBE", "starting_structure": "a measured one from the Crystallography Open Database", "before_relaxation": {"space_group": "C2/c", "cell": {"a": 12.523, "b": 12.517, "c": 24.441, "beta": 97.38}, "sites": [["Cs", "8f", 0.0813, 0.3122, 0.0762], ["Cs", "8f", 0.1681, 0.0627, 0.4238], ["Cd", "4e", 0, 0.4395, 0.25], ["Cd", "4e", 0, 0.9357, 0.25], ["Cd", "8f", 0.2478, 0.3127, 0.75], ["In", "8f", 0.0321, 0.3124, 0.8782], ["In", "8f", 0.218, 0.0625, 0.6221], ["Te", "8f", 0.0756, 0.1875, 0.552], ["Te", "8f", 0.0979, 0.0718, 0.1795], ["Te", "8f", 0.1172, 0.4477, 0.6793], ["Te", "8f", 0.1331, 0.3033, 0.3205], ["Te", "8f", 0.1525, 0.1774, 0.8206], ["Te", "8f", 0.1746, 0.4374, 0.9479]]}}, "measured": ["Measured at an unlisted temperature: a = 12.523 Å, b = 12.517 Å, c = 24.441 Å and β = 97.38° (Li et al., Chemistry of Materials, 2013; COD 4001777). The relaxed volume is 7.6% larger. In the measured cell, the relaxed fractional coordinates put every atom within 0.03 Å of its measured place."], "notes_on_the_results": {"notes": ["Relaxed CsCdInTe₃: space group C2/c, 48 atoms in the primitive cell, 42.57 Å³ per atom, 4.83 g/cm³", "Neighbours: Cs1 and Cs2 have 8 Te (6 at 3.92 to 4.01 and 2 at 4.58 to 4.60 Å) and 2 Cs at 4.53 to 4.57 Å. Cd1, Cd2 and Cd3 have 4 Te at 2.85 to 2.88 Å [CdTe₄ tetrahedron, angles 105 to 119°]. In1 and In2 have 4 Te at 2.82 to 2.86 Å [InTe₄ tetrahedron, angles 105 to 120°]. Te1 and Te6 have 2 In at 2.85 to 2.86 Å (106° apart) and 4 Cs (2 at 3.92 to 3.93 and 2 at 4.58 to 4.60 Å). Te2, Te3, Te4 and Te5 have 1 In at 2.82 to 2.83 Å, 2 Cd at 2.85 to 2.88 Å and 2 Cs at 4.00 to 4.01 Å.", "Formation energy: −0.661 eV per atom, from bcc Cs (space group Im-3m), hcp Cd (space group P6_3/mmc), tetragonal In (space group I4/mmm) and trigonal Te (space group P3_121).", "Magnetism: no moments survive from a start with parallel spins.", "Band gap (PBE): 1.20 eV, direct, at Γ. Spin–orbit coupling, which is left out, may narrow this gap. In our tests on 257 tellurides, pooled over methods from PBE and r²SCAN to hybrids and G₀W₀, it took 0.2 eV off the gap in the median, and up to 0.6."]}, "run_times": {"this_calculation": ["The learned potential PET-MAD, first guess at the structure, which DFT may not use (48 atoms): 14 s on 4 vCPUs (AMD EPYC).", "PBE single point (48 atoms, 9 k-points, spin-polarised): 52 s on 16 vCPUs (Intel Xeon).", "PBE relaxation, 2 runs (48 atoms): 34 s (9 k-points, 7 steps) and 38 s (24 k-points, 2 steps) on 16 vCPUs.", "PBE single point with band energies, 2 runs (48 atoms, 9 k-points): 28 s (bands at 12 k-points) and 43 s (bands at 26 k-points) on 16 vCPUs (AMD EPYC).", "Together these used 53 vCPU-minutes."]}}